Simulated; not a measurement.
{"formula": "TiNiIrGa", "space_group": "F-43m", "property": "relaxed structure and formation energy", "method": {"name": "r²SCAN", "program": "dft", "known_error": "On alloys and other crystals with few anions or none in our tests, it missed measured formation enthalpies by 0.05 eV per atom and volumes by 1.5% on average. Its competing phases and elements may have used any of our builds. Put on one zero, their energies agreed within 0.13 meV per atom in nine of ten, but about one magnetic run in fifty ended in another state."}, "notes": ["A learned potential took the relaxation's first steps, and DFT finished it. No distortion of lower symmetry was looked for, except any that an order of spins or orbitals brings, so the crystal may be unstable against one.", "The values with spin–orbit coupling rest on a further run, with no atom moved and the spins started along c. All the others leave it out.", "The hull is built from a list of measured and predicted phases of these elements, in the same method. Most of those were relaxed by a learned potential and then loosely by DFT, which in a few left the potential's cell as it was.", "In our tests the cohesive energies of 22 transition metals missed by 0.4 eV per atom on average, and a compound carries its elements' errors in proportion.", "Our list of phases has no other structure of this formula, so none was compared.", "Its gap is called direct or indirect in the zone of the magnetic cell, which is twice as large as the crystal's primitive cell and folds its bands.", "Its two gaps alone don't show whether spin–orbit coupling has inverted the bands.", "r²SCAN can choose the wrong magnetic order, or give one to a crystal that really has none."], "caution": "Some of these results are doubtful; see the notes after them.", "values": {"formation_energy_eV_per_atom": -0.7, "energy_above_hull_meV_per_atom": 15, "cohesive_energy_eV_per_atom": 5.52, "band_gap_eV": 0.13, "gap_is_direct": false, "least_direct_gap_eV": 0.43, "density_g_per_cm3": 11.28, "volume_Å3_per_atom": 13.56, "magnetic_order": "antiferromagnetic", "kind_of_order_is_decided_in_this_method": true, "net_moment_μB_per_formula_unit": 0.0, "formation_energy_with_spin_orbit_eV_per_atom": -0.691, "band_gap_with_spin_orbit_eV": 0.08, "dimensions_of_bonding": 3, "is_polar": false, "nearest_neighbours_Å": {"Ni–Ga": 2.6, "Ti–Ir": 2.6, "Ti–Ni": 2.6}, "neighbours": {"Ti": "4 Ni at 2.60 Å, 4 Ir at 2.60 Å and 6 Ga at 3.00 Å", "Ni": "4 Ga at 2.60 Å, 4 Ti at 2.60 Å and 6 Ir at 3.00 Å", "Ir": "4 Ti at 2.60 Å, 4 Ga at 2.60 Å and 6 Ni at 3.00 Å", "Ga": "4 Ni at 2.60 Å, 4 Ir at 2.60 Å and 6 Ti at 3.00 Å"}, "lowest_mixture_of_other_formulas": [{"formula": "Ir2TiGa", "space_group": "I4/mmm", "share_of_atoms": 0.5, "formation_energy_eV_per_atom": -0.874, "structure_is_from": "OQMD"}, {"formula": "Ni2TiGa", "space_group": "Fm-3m", "share_of_atoms": 0.5, "formation_energy_eV_per_atom": -0.555, "structure_is_from": "the Materials Project"}], "energy_above_that_mixture_meV_per_atom": 15}, "structure": {"cell": {"a": 6.008}, "sites": [["Ti", "4a", 0, 0, 0], ["Ni", "4c", 0.25, 0.25, 0.25], ["Ir", "4d", 0.75, 0.75, 0.75], ["Ga", "4b", 0.5, 0.5, 0.5]], "relaxed_in": "r²SCAN", "before_relaxation": {"source": "a calculated one from the Open Quantum Materials Database", "space_group": "F-43m", "cell": {"a": 6.046}, "sites": [["Ti", "4a", 0, 0, 0], ["Ni", "4c", 0.25, 0.25, 0.25], ["Ir", "4d", 0.75, 0.75, 0.75], ["Ga", "4b", 0.5, 0.5, 0.5]]}}, "notes_on_the_results": {"notes": ["The formation energy is relative to ω-Ti (lower in r²SCAN than its usual form), ferromagnetic fcc Ni, fcc Ir and α-Ga.", "Calculated moments can open a gap as narrow as this crystal's in one that is really a metal, as r²SCAN's do in TaSe₂, though a real gap may also be wider."]}, "run_times": {"relaxation_and_ground_state": ["The learned potential PET-OMat, first guess at the structure, which DFT may not use (4 atoms): 15 s on 4 vCPUs (AMD EPYC).", "r²SCAN single point, 9 runs: from 5 s (4 atoms, 6×6×6 k-mesh, spin-polarised) to 21 s (8 atoms, 432 k-points, spin-polarised, light settings) on 4 vCPUs (AMD EPYC), summing to 1.7 min.", "r²SCAN relaxation, 3 runs (4 atoms, 9×9×9 k-mesh): from 8 s (4 steps) to 15 s (spin-polarised, 4 steps) on 4 vCPUs (AMD EPYC), summing to 37 s.", "r²SCAN relaxation, 2 runs (4 atoms, 16×16×16 k-mesh, spin-polarised, 4 steps): 12 s each on 16 vCPUs (AMD EPYC).", "r²SCAN single point with band energies, 2 runs (8 atoms, 392 k-points, spin-polarised): 15 s (bands at 89 k-points) and 16 s (bands at 152 k-points) on 16 vCPUs (AMD EPYC).", "r²SCAN single point with band energies, 2 runs (8 atoms, bands at 12 k-points, spin-polarised): 12 s (108 k-points) and 20 s (392 k-points) on 4 vCPUs (AMD EPYC).", "r²SCAN+SOC single point with band energies (8 atoms, 108 k-points, bands at 12 k-points): 51 s on 4 vCPUs (AMD EPYC).", "r²SCAN+SOC single point with band energies (8 atoms, 108 k-points, with a search for the band edges over many further k-points): 16 s on 16 vCPUs (AMD EPYC).", "Together these used 35 vCPU-minutes."]}}